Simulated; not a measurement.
{"formula": "Fe2InSnO6", "space_group": "P1", "property": "electronic permittivity and Born charges", "method": {"name": "HSE06 perturbation theory, with the ions held, on the structure from r²SCAN+U (U = 2.5 eV on Fe), in its magnetic order", "program": "dft", "known_error": "In our tests of HSE06 on 15 magnetic insulators, beside four in which it gave no value or didn't finish, the electronic permittivity was typically 6% from the measured one, and no crystal's mean error was much over 10%, except in two compounds of Eu, whose values were 20 and 51% too high."}, "notes": ["The indices and the reflectance, at normal incidence, hold well below the gap and above the vibrations, and the polarisability is by Clausius and Mossotti's relation. A single permittivity is a mean over directions, and the single index and the reflectance follow from the mean electronic permittivity. The principal indices are listed lowest first, and the birefringence is their spread.", "Tensors have x along a and y in the plane of a and b, and a Born tensor is that of the atom at its site's listed position, with a row for each direction of the field. An element's sites are numbered in the structure's order.", "The structure's stability wasn't tested in HSE06.", "The values leave out spin–orbit coupling.", "The remaining notes are on the crystal's structure and ground state.", "In our tests on oxides, the gap in r²SCAN with a U missed measured ones by 0.5 eV on average, and was about as often too wide as too narrow.", "r²SCAN+U can choose the wrong magnetic order, or give one to a crystal that really has none.", "With a U, an order of the d orbitals can distort a crystal far more than it really does."], "caution": "Some of these results are doubtful; see the notes after them.", "structure": {"cell": {"a": 5.291, "b": 5.331, "c": 5.586, "alpha": 90.84, "beta": 117.63, "gamma": 119.67}, "sites": [["Fe", "1a", 0, 0, 0], ["Fe", "1a", 0.0014, 0.5036, 0.4954], ["In", "1a", 0.4243, 0.712, 0.1377], ["Sn", "1a", 0.4175, 0.2081, 0.626], ["O", "1a", 0.202, 0.3926, 0.3199], ["O", "1a", 0.205, 0.2849, 0.8199], ["O", "1a", 0.4964, 0.1129, 0.3108], ["O", "1a", 0.5332, 0.9223, 0.8168], ["O", "1a", 0.8987, 0.6107, 0.8103], ["O", "1a", 0.9258, 0.8167, 0.3143]], "relaxed_in": "r²SCAN+U (U = 2.5 eV on Fe)", "starting_structure": "a calculated one from the Alexandria database"}, "values": {"electronic_permittivity": 4.71, "refractive_index": 2.17, "principal_refractive_indices": [2.141, 2.181, 2.188], "birefringence": 0.046, "reflectance_below_the_gap": 0.136, "electronic_polarisability_Å3_per_formula_unit": 15.2, "electronic_permittivity_tensor": [[4.77, 0.02, 0.04], [0.02, 4.76, -0.03], [0.04, -0.03, 4.6]], "born_charges_e": [{"site": "Fe1", "mean": 3.71, "tensor": [[3.78, 0.14, 0.03], [-0.11, 3.72, -0.05], [0.05, -0.05, 3.63]]}, {"site": "Fe2", "mean": 2.37, "tensor": [[2.6, 0.05, -0.15], [-0.11, 2.31, 0], [-0.1, 0, 2.19]]}, {"site": "In", "mean": 3.49, "tensor": [[3.6, -0.17, 0.04], [0.15, 3.64, 0.01], [0.02, -0.01, 3.23]]}, {"site": "Sn", "mean": 4.27, "tensor": [[4.17, -0.07, 0.02], [0.14, 4.15, -0.04], [0, -0.05, 4.49]]}, {"site": "O1", "mean": -2.31, "tensor": [[-2.16, 0.19, 0.39], [0.25, -2.48, 0.16], [0.41, 0.2, -2.29]]}, {"site": "O2", "mean": -2.33, "tensor": [[-2.35, -0.15, 0.57], [-0.22, -2.46, 0.29], [0.74, 0.5, -2.17]]}, {"site": "O3", "mean": -2.25, "tensor": [[-2.5, 0.07, -0.11], [0.06, -1.93, -0.43], [-0.07, -0.46, -2.33]]}, {"site": "O4", "mean": -2.32, "tensor": [[-2.68, 0.07, -0.55], [0.05, -2.11, 0.36], [-0.8, 0.38, -2.18]]}, {"site": "O5", "mean": -2.34, "tensor": [[-2.28, 0.16, 0.05], [0.1, -2.52, -0.62], [0.1, -0.83, -2.23]]}, {"site": "O6", "mean": -2.28, "tensor": [[-2.18, -0.29, -0.29], [-0.31, -2.32, 0.34], [-0.36, 0.32, -2.35]]}]}, "ground_state": {"method": "r²SCAN+U", "program": "dft", "energy_above_hull_meV_per_atom": 39, "magnetic_order": "ferrimagnetic"}, "notes_on_the_results": {"notes": ["Where the gap without exact exchange is narrow or closed, as it is here, HSE06's electronic permittivity can be far off.", "The remaining notes are on the crystal's structure and ground state.", "The crystal's relaxation began in space group R3 with 10 atoms in the primitive cell, and didn't keep that symmetry.", "The lowest calculated mixture of competing phases rests on the fitted energy of Fe, with which that metal's compounds are usually off by 0.1 eV for each of its atoms, and seldom by over 0.3. Alloys and other metal-rich compounds of Fe are left out in r²SCAN+U, and one of them might lower the mixture."]}, "run_times": {"this_property": ["HSE06 single point (10 atoms, 4×4×4 k-mesh, spin-polarised): 6.0 min on 16 vCPUs (Intel Xeon).", "HSE06 DFPT permittivity and Born charges with their ground state (10 atoms, 4×4×4 k-mesh, spin-polarised): 3.1 h on 16 vCPUs (Intel Xeon).", "Together these used 52 vCPU-hours."]}}